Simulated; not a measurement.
{"formula": "RbTlCuBr4", "space_group": "P-1", "property": "magnetic ground state among collinear orders", "method": {"name": "r²SCAN+rVV10", "program": "dft", "known_error": "On insulators without a U in our tests, it told rightly whether a magnet has a net moment or is an antiferromagnet in 124 of 135, missed measured ordered moments by 0.4 μB on average, and gave an order to 9 of 22 that really have none. Its competing phases and elements may have used any of our builds. Put on one zero, their energies agreed within 0.13 meV per atom in nine of ten, but about one magnetic run in fifty ended in another state."}, "notes": ["The moments are spins alone, and a site's is that within a sphere whose radius is about 0.4 of its atom's shortest bond.", "A label such as Br2 counts that element's sites, in the structure's order.", "The values with spin–orbit coupling rest on a further run, with no atom moved and the spins started along c. All the others leave it out.", "r²SCAN binds monovalent Cu in halides too weakly against divalent Cu and the metal, by 0.3 to 0.5 eV for each Cu atom in our tests against measurement. So it makes the real CuCl, CuBr and CuI unstable, and halides with less Cu too stable.", "Without a U, the gap in r²SCAN+rVV10 of a compound with moments on an open d shell can be several times too narrow."], "caution": "Some of these results are doubtful; see the notes after them.", "values": {"magnetic_order": "antiferromagnetic", "kind_of_order_is_decided_in_this_method": true, "net_moment_μB_per_formula_unit": 0.0, "site_moments_μB": {"Cu": [0.46, -0.46], "Br2": [0.04, -0.04], "Br3": [0.03, -0.03], "Br4": [0.08, -0.08], "Br1": [0.09, -0.09]}, "with_spin_orbit": {"sizes_of_spin_moments_μB": {"Cu": 0.45}}, "without_it_on_the_same_k_points": {"sizes_of_spin_moments_μB": {"Cu": 0.46}}, "list_of_orders_from_another_structure_or_filling": [{"order": "spins opposed in half of the Cu–Cu pairs at 6.05 Å, half at 6.10 Å, half at 6.79 Å, all at 6.98 Å and all at 7.03 Å", "energy_meV_per_magnetic_atom": -19.3}, {"order": "the ground state's order (spins opposed in half of the Cu–Cu pairs at 6.05 Å, half at 6.10 Å, half at 6.79 Å, all at 6.98 Å and none at 7.03 Å)", "energy_meV_per_magnetic_atom": -19.3}, {"order": "parallel spins", "energy_meV_per_magnetic_atom": 0}, {"order": "spins opposed in all of the Cu–Cu pairs at 6.05 Å, none at 6.10 Å, all at 6.79 Å, none at 6.98 Å and none at 7.03 Å", "energy_meV_per_magnetic_atom": 2.2}]}, "structure": {"cell": {"a": 6.944, "b": 7.044, "c": 9.451, "alpha": 108.57, "beta": 92.8, "gamma": 90.52}, "sites": [["Rb", "2i", 0.2431, 0.199, 0.028], ["Tl", "2i", 0.2618, 0.3252, 0.5977], ["Cu", "2i", 0.2572, 0.8127, 0.2346], ["Br", "2i", 0, 0.0327, 0.3092], ["Br", "2i", 0.2066, 0.5654, 0.3518], ["Br", "2i", 0.2639, 0.6535, 0.9642], ["Br", "2i", 0.4908, 0.9464, 0.7056]], "relaxed_in": "r²SCAN+rVV10", "starting_structure": "a calculated one from the Alexandria database"}, "ground_state": {"method": "r²SCAN+rVV10", "program": "dft", "energy_above_hull_meV_per_atom": 37}, "notes_on_the_results": {"notes": ["By their coarse meshes of k-points, the list's energies can be several meV off.", "The runs in the list of orders had another structure, spin state or filling of the orbitals than the ground state, so their energies don't measure the coupling of its spins.", "The crystal's relaxation began in space group P2_1/m with 14 atoms in the primitive cell, and didn't keep that symmetry.", "Spins are parallel out to 5.77 Å, and opposed in all of the Cu–Cu pairs at 6.13 Å and in all at 6.20 Å. The spins form (100) layers 3.4 to 3.6 Å apart, two up and two down. With its spins parallel, the net moment is 1.00 μB per formula unit, which counts the spin outside the spheres too.", "This is the lowest state found from 11 collinear starts. The list's distances and energies, per Cu, are from rougher runs with fewer k-points, on the structure to which parallel spins first relaxed. With the two compared states relaxed and with the full k-points, this state lies 19.1 meV per Cu below parallel spins. The list leaves out further states, from +2.3 up. In the list, the states at 0 and +2.2 are metals.", "Parallel spins gain 20 meV per Cu by a distortion that changes the crystal's symmetry, to which an opposed order led, and the comparison allows for that.", "The ground state's band edges weren't searched for again with spin–orbit coupling, so its gap with that may be too wide."]}}